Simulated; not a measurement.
{"formula": "MoMnRhSi", "space_group": "F-43m", "property": "relaxed structure and formation energy", "method": {"name": "r²SCAN", "program": "dft", "known_error": "On magnetic metals in our tests, it missed measured formation enthalpies by 0.08 eV per atom and volumes by 2% on average. Its competing phases and elements may have used any of our builds. Put on one zero, their energies agreed within 0.13 meV per atom in nine of ten, but about one magnetic run in fifty ended in another state."}, "notes": ["A learned potential took the relaxation's first steps, and DFT finished it. No distortion of lower symmetry was looked for, except any that an order of spins or orbitals brings, so the crystal may be unstable against one.", "The hull is built from a list of measured and predicted phases of these elements, in the same method. Most of those were relaxed by a learned potential and then loosely by DFT, which in a few left the potential's cell as it was.", "In our tests the cohesive energies of 22 transition metals missed by 0.4 eV per atom on average, and a compound carries its elements' errors in proportion.", "The states at the Fermi level are averaged over about 0.1 eV.", "Our list of phases has no other structure of this formula, so none was compared.", "r²SCAN can give a metal moments that are too large, or that the real one lacks, and can choose the wrong order."], "structure": {"cell": {"a": 5.982}, "sites": [["Mo", "4a", 0, 0, 0], ["Mn", "4c", 0.25, 0.25, 0.25], ["Rh", "4b", 0.5, 0.5, 0.5], ["Si", "4d", 0.75, 0.75, 0.75]], "relaxed_in": "r²SCAN", "before_relaxation": {"source": "a calculated one from the Alexandria database", "space_group": "F-43m", "cell": {"a": 6.001}, "sites": [["Mo", "4a", 0, 0, 0], ["Mn", "4c", 0.25, 0.25, 0.25], ["Rh", "4b", 0.5, 0.5, 0.5], ["Si", "4d", 0.75, 0.75, 0.75]]}}, "values": {"formation_energy_eV_per_atom": -0.454, "energy_above_hull_meV_per_atom": 102, "cohesive_energy_eV_per_atom": 5.2, "band_gap_eV": 0.0, "states_at_fermi_level_per_eV_per_atom": 0.31, "unenhanced_sommerfeld_coefficient_mJ_per_K2_per_mol_of_atoms": 0.74, "density_g_per_cm3": 8.75, "volume_Å3_per_atom": 13.38, "magnetic_order": "ferrimagnetic", "kind_of_order_is_decided_in_this_method": true, "net_moment_μB_per_formula_unit": 2.08, "dimensions_of_bonding": 3, "is_polar": false, "nearest_neighbours_Å": {"Mn–Rh": 2.59, "Mo–Mn": 2.59, "Mo–Si": 2.59}, "neighbours": {"Mo": "4 Mn at 2.59 Å, 4 Si at 2.59 Å and 6 Rh at 2.99 Å", "Mn": "4 Mo at 2.59 Å, 4 Rh at 2.59 Å and 6 Si at 2.99 Å", "Rh": "4 Mn at 2.59 Å, 4 Si at 2.59 Å and 6 Mo at 2.99 Å", "Si": "4 Mo at 2.59 Å, 4 Rh at 2.59 Å and 6 Mn at 2.99 Å"}, "lowest_mixture_of_other_formulas": [{"formula": "MnRhSi", "space_group": "Pnma", "share_of_atoms": 0.417, "formation_energy_eV_per_atom": -0.724, "structure_is_from": "the Materials Project"}, {"formula": "Mo3Si", "space_group": "Pm-3n", "share_of_atoms": 0.333, "formation_energy_eV_per_atom": -0.329, "structure_is_from": "the Materials Project"}, {"formula": "Mn2Rh3Si", "space_group": "Cmmm", "share_of_atoms": 0.167, "formation_energy_eV_per_atom": -0.672, "structure_is_from": "Alexandria"}, {"formula": "Mn2Rh", "space_group": "Cmcm", "share_of_atoms": 0.083, "formation_energy_eV_per_atom": -0.39, "structure_is_from": "Alexandria"}], "energy_above_that_mixture_meV_per_atom": 102}, "notes_on_the_results": {"notes": ["The formation energy is relative to bcc Mo, antiferromagnetic δ-Mn (lower in r²SCAN than its usual form), fcc Rh and diamond Si."]}, "run_times": {"relaxation_and_ground_state": ["The learned potential PET-OMat, first guess at the structure, which DFT may not use (4 atoms): 8 s on 4 vCPUs (Intel Xeon).", "r²SCAN single point, 2 runs (4 atoms, spin-polarised): 6 s (6×6×6 k-mesh) and 8 s (9×9×9 k-mesh, light settings) on 4 vCPUs.", "r²SCAN relaxation (4 atoms, 9×9×9 k-mesh, spin-polarised, 5 steps): 10 s on 4 vCPUs (AMD EPYC).", "r²SCAN relaxation, 3 runs (spin-polarised): from 12 s (4 atoms, 16×16×16 k-mesh, 4 steps) to 17 s (8 atoms, 392 k-points, 5 steps) on 16 vCPUs (AMD EPYC), summing to 42 s.", "r²SCAN single point, 5 runs (spin-polarised): from 6 s (4 atoms, 9×9×9 k-mesh, light settings) to 26 s (8 atoms, 864 k-points) on 4 vCPUs, summing to 60 s.", "r²SCAN single point, 3 runs (16 atoms, spin-polarised): from 8 s (256 k-points, light settings) to 31 s (1,024 k-points) on 16 vCPUs, summing to 53 s.", "r²SCAN single point with band energies (4 atoms, 16×16×16 k-mesh, bands at 145 k-points, spin-polarised): 17 s on 4 vCPUs (Intel Xeon).", "Together these used 33 vCPU-minutes."]}}